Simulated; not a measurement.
{"formula": "AgBiO2", "space_group": "C2/m", "property": "electric field gradients and quadrupole couplings", "method": {"name": "r²SCAN", "program": "dft", "known_error": "In our tests on 74 crystals, 83 quadrupole couplings of various elements lay typically 10% from the measured ones, and within 25% four times in five, though small ones can be far off."}, "notes": ["The gradients are for atoms at rest. Vzz is the tensor's principal value of largest size. A coupling is the size of eQVzz/h, for the isotope's tabulated quadrupole moment Q (Stone, IAEA, INDC(NDS)-0833, 2021, and for Bi arXiv:2503.19488). A site's number counts its element's sites in the structure's order. The gradients are calculated with harder PAW data than usual, which can change the gradients at elements other than Bi by about a tenth.", "Spin–orbit coupling is left out, which can move the gradients at and beside Bi. In our tests it moved some heavy elements' by next to nothing, and Bi's in Bi₂Se₃ by over half.", "The remaining notes are on the crystal's structure and ground state.", "r²SCAN puts Cu's and Ag's filled d levels too high, so such a compound's gap is typically 0.8 to 1.5 eV too narrow, and can close.", "With spin–orbit coupling a gap in r²SCAN is usually too narrow, so it needn't be nearer the real one than the gap without."], "caution": "Some of these results are doubtful; see the notes after them.", "structure": {"cell": {"a": 12.486, "b": 3.522, "c": 6.773, "beta": 97.21}, "sites": [["Ag", "2a", 0, 0, 0], ["Ag", "2d", 0, 0.5, 0.5], ["Bi", "4i", 0.246, 0, 0.7359], ["O", "4i", 0.1572, 0, 0.1377], ["O", "4i", 0.335, 0, 0.4868]], "relaxed_in": "r²SCAN", "starting_structure": "a calculated one from the Alexandria database"}, "values": {"sites": {"Ag1": {"Vzz_1e21_V_per_m2": -23.2, "asymmetry": 0.05}, "Ag2": {"Vzz_1e21_V_per_m2": -24.3, "asymmetry": 0.13}, "Bi": {"Vzz_1e21_V_per_m2": -42.8, "asymmetry": 0.41, "Vzz_axis": "at 17° to its shortest bond (to O)", "isotope": "209Bi", "quadrupole_coupling_size_MHz": 437, "highest_NQR_line_MHz": 71.8}, "O1": {"Vzz_1e21_V_per_m2": -8.12, "asymmetry": 0.29, "isotope": "17O", "quadrupole_coupling_size_MHz": 5.02, "highest_NQR_line_MHz": 1.48}, "O2": {"Vzz_1e21_V_per_m2": 5.76, "asymmetry": 0.94, "isotope": "17O", "quadrupole_coupling_size_MHz": 3.56, "highest_NQR_line_MHz": 0.952}}}, "ground_state": {"method": "r²SCAN", "program": "dft", "energy_above_hull_meV_per_atom": 51, "magnetic_order": "none"}, "notes_on_the_results": {"notes": ["By Löwdin's projections, Bi's p orbital along the axis of Vzz holds 0.67 electrons, and the two across it 0.53 each on average. These counts move charge from anions to cations, so they compare only between sites with like neighbours, and to about 0.03 electron. In our tests an imbalance of under 0.2 electron followed the gradient poorly.", "Where the asymmetry is near 1, Vzz's sign and axis say little.", "The remaining notes are on the crystal's structure and ground state.", "Another structure of this formula, one from the Materials Project in space group P2_1/m, lies 38 meV per atom below the crystal."]}, "run_times": {"this_property": ["r²SCAN single point with electric field gradients (8 atoms, 270 k-points, 800 eV cutoff): 43 s on 4 vCPUs (Intel Xeon).", "r²SCAN single point (8 atoms, 270 k-points): 32 s on 4 vCPUs (Intel Xeon).", "Together these used 5.0 vCPU-minutes."]}}